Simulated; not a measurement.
{"formula": "TlFe2S3", "space_group": "P2_1/m", "property": "surface energy and band edges", "of": {"face": "(1 0 0)", "termination": "S, with Tl at 0.38 Å beneath it as cut"}, "method": {"name": "r²SCAN on a slab, with HSE06 for the band edges that are marked so", "program": "dft", "known_error": "Magnets with a gap are untested, and on ten faces of other crystals ionisation energies were on average 0.8 eV too low in r²SCAN and 0.4 eV off in HSE06, and up to 1.7 and 1.1 too low."}, "notes": ["The slab was started in the crystal's magnetic order, and no other was tried at the face.", "The moments are sizes, for each element's outermost atoms, however deep those lie. Each is within a sphere whose radius is about 0.4 of its atom's shortest bond, so a change in that bond at the face changes the value by that alone.", "The cut breaks 10.1 Tl–S (3.44 Å) bonds per nm², for the two new faces together.", "The slab's atoms weren't shaken in DFT, so any distortion that orders the orbitals at the face may have been missed. In our tests with a U on six faces whose ions have a choice of orbitals, shaking lowered two surface energies, by 12 and 23%.", "The slab is bare and stoichiometric. A learned potential (PET-OMat) chose its cut and starting positions, from which r²SCAN relaxed it, with its middle held. A reconstruction may have been missed.", "The remaining notes are on the crystal's structure and ground state.", "r²SCAN can choose the wrong magnetic order, or give one to a crystal that really has none."], "caution": "Some of these results are doubtful; see the notes after them.", "values": {"surface_energy_J_per_m2": 0.1, "ionisation_energy_eV": 5.26, "electron_affinity_eV": 4.08, "ionisation_energy_hse06_eV": 5.92, "electron_affinity_hse06_eV": 3.63, "gap_at_face_eV": 1.19, "tensile_surface_stress_averaged_over_directions_N_per_m": 0.0, "outer_atoms_move_out_from_slab_middle_A": {"S": -0.03}, "moment_within_spheres_of_topmost_atoms_μB": {"Fe": 3.06}, "their_moment_within_spheres_in_the_crystal_μB": {"Fe": 3.07}}, "structure": {"cell": {"a": 7.185, "b": 5.47, "c": 7.228, "beta": 102.86}, "sites": [["Tl", "2e", 0.1711, 0.25, 0.3473], ["Fe", "4f", 0.364, 0.5001, 0.8424], ["S", "2e", 0.1162, 0.25, 0.7911], ["S", "2e", 0.6298, 0.25, 0.8993], ["S", "2e", 0.6311, 0.25, 0.3967]], "relaxed_in": "r²SCAN", "starting_structure": "a measured one from the Crystallography Open Database", "slab": {"atoms": 48, "thickness_A": 28.0, "surface_cell": {"a": 5.47, "b": 7.23, "gamma": 90.0}}}, "ground_state": {"method": "r²SCAN", "program": "dft", "energy_above_hull_meV_per_atom": 0, "magnetic_order": "antiferromagnetic"}, "notes_on_the_results": {"notes": ["The face is weakly bound and r²SCAN lacks long-range dispersion forces, so its surface energy may be too low.", "The values leave out spin–orbit coupling, which takes the crystal's gap from 1.19 to 1.15 eV, and can move both band edges.", "The remaining notes are on the crystal's structure and ground state.", "The crystal's relaxation began in space group Cmcm with 12 atoms in the primitive cell, and didn't keep that symmetry.", "Without a U, the gap in r²SCAN of a compound with moments on an open d shell can be several times too narrow."]}, "run_times": {"this_property": ["The learned potential PET-OMat, first guess at the structure, which DFT may not use (24 atoms): 17 s on 4 vCPUs (AMD EPYC).", "The learned potential PET-OMat, screening and relaxations of candidate slabs, 3 runs (at most 96 atoms): from 37 s (1 face) to 6.7 min (12 faces) on 16 vCPUs (AMD EPYC), summing to 8.8 min.", "r²SCAN relaxation in a fixed cell, 5 runs (spin-polarised, cell with vacuum): from 30 s (24 atoms, 9 k-points, 6 steps) to 68 s (48 atoms, 6 k-points, 10 steps) on 16 vCPUs (AMD EPYC), summing to 3.8 min.", "r²SCAN single point, 9 runs (spin-polarised): from 10 s (24 atoms, 24 k-points) to 58 s (72 atoms, 8 k-points, cell with vacuum) on 16 vCPUs (AMD EPYC), summing to 4.0 min.", "r²SCAN single point (24 atoms, 6 k-points, spin-polarised, cell with vacuum): 29 s on 4 vCPUs (AMD EPYC).", "r²SCAN single point with band energies, 2 runs (spin-polarised, cell with vacuum): 98 s (72 atoms, 8 k-points, bands at 18 k-points) and 2.0 min (48 atoms, 12 k-points, bands at 22 k-points) on 16 vCPUs (AMD EPYC).", "r²SCAN single point with band energies (24 atoms, 12 k-points, bands at 1 k-point, spin-polarised): 18 s on 4 vCPUs (AMD EPYC).", "HSE06 single point with band energies (24 atoms, 12 k-points, bands at 3 k-points, spin-polarised): 55 s on 16 vCPUs (AMD EPYC).", "HSE06 single point, 2 runs (spin-polarised, cell with vacuum): 83 s (24 atoms, 6 k-points) and 2.1 min (48 atoms, 3 k-points) on 16 vCPUs (AMD EPYC).", "Together these used 6.6 vCPU-hours.", "These runs were for 3 cuts of its faces together."]}}